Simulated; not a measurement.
{"material": "amorphous SiO₂/largely crystalline HfO₂ with an oxide layer of 75% Li and 25% Sr", "family": "dipole layers between amorphous silica and largely crystalline hafnia", "design": {"dopant": "Sr", "codopant": "Li", "share": 75}, "added_cations_1e14_per_cm2": {"Li": 5.44, "Sr": 1.81}, "method": "Learned potentials made this structure. NEP89 quenched the two films, and PET-MAD relaxed them, and then, with every mass set to 25 u, melted the middle of the stack at 5000 K, held it at 3200 K for 4.5 ps, cooled it to 1400 K in 9 ps and then to 100 K, and relaxed it. r²SCAN in our DFT code at 500 eV (PAW, Γ point, dipole correction) then relaxed it for up to 12 steps, towards 0.12 eV/Å. Atoms tagged 0 stayed where the potentials put them, and those tagged 2 moved as one body. The undoped stacks' and crystalline oxides' values were calculated beforehand in our DFT code, with the same PAW files. A threshold shift is the vacuum step of a blank, which is the same stack with a layer of HfO₂, less this stack's.", "check_against_measurements": {"summary": "This method missed its check against measured shifts twice. At first, against the stack with no layer, only three of La, Al, Y, Mg and Sc had the right sign, where four were asked. The blank was brought in after that, and Ti, Ta, Sr and three lanthanides were tried, the last with Y standing in for them in the melt. Differences between layers were then 0.32 V off (root mean square), where 0.25 was allowed and predicting no change gives 0.44. Against the blank, ten of the 11 shifts were too negative, and two of the three measured as positive weren't reproduced. The most negative shift was about twice the largest reported for it, and for the four new elements with negative measured shifts, differences were no better than predicting none. So the check supports a large change's direction, and not its size. Most measured doses are unknown, and two values are inferred from abstracts. The other elements, and the gap, thickness and energy, are unchecked.", "properties": {"threshold shift": {"bar": "missed, with differences between layers 0.32 V off, where 0.25 was allowed and predicting no change gives 0.44, and two of three measured positive shifts not reproduced", "least_change_taken_as_resolved": "0.75 V"}}}, "limits": "There is no silicon channel, gate metal or fixed charge, and the layer was put at the interface by hand. The potentials have no explicit long-range electrostatics. PET-MAD's energies favour large dipoles more than r²SCAN's do, so it probably exaggerates differences between layers. The slab's free faces can set its gap. The melt's height is fixed by an assumed volume for each oxide, which the added thickness mostly repeats.", "zero_of_the_shifts": "The blank only adds HfO₂ to HfO₂, which should shift nothing, yet its vacuum step lies 0.26 ± 0.05 V from that of the stack with no layer, for an unknown cause. So the zero of these shifts is unsure by about that much, and those from the blank were mostly more negative than the measured ones.", "cells": 128, "threshold_shift_V": {"mean": -1.035, "standard_error": 0.076}, "added_thickness_angstrom": {"mean": 1.34, "standard_error": 0.024}, "slab_gap_r2SCAN_plus_HSE06_opening_eV": {"mean": 4.979, "standard_error": 0.039}, "energy_per_cation_from_crystalline_oxide_eV": {"mean": -0.854, "standard_error": 0.031}, "single_cells_shifts_V": [-0.38, -0.85, -0.64, -1.63, -0.19, -0.16, -2.99, -1.46, -1.56, -1.45, -1.19, -0.06, -0.83, -2.32, 0.09, -1.4, -1.31, -1.24, -1.53, -1.49, -2.07, -1.05, 0.21, -0.83, 0.11, -0.49, -1.5, -0.99, -1.74, 0.23, -1.77, -1.31, -2.62, -0.55, 0.18, -0.06, -1.65, -0.44, -1.03, 0.58, -0.88, -1.1, -1.34, -2.25, -1.54, -1.61, -2.16, 0.57, -1.17, -2.59, -1.7, -1.99, -0.56, 0.23, 1.0, -1.92, -2.74, -0.6, -0.43, -1.95, -0.47, -0.73, -0.19, -1.41, -2.01, -0.87, 0.75, -0.65, -0.1, -0.86, -1.14, -0.27, -0.07, -1.28, -2.42, -0.25, -1.16, -2.09, -2.25, -2.65, -2.61, 0.5, -1.15, -0.82, -1.18, -0.96, -2.54, 0.4, -0.09, -0.6, -1.53, -0.96, -1.08, 0.09, -0.61, -0.45, -2.47, -1.0, -0.3, -2.74, -1.54, -0.59, -1.32, -1.05, -0.73, -0.59, -1.23, -1.75, -1.88, -1.82, -1.76, -0.95, -1.69, -0.01, -0.09, -1.44, -1.27, -1.53, -0.7, -0.06, -1.51, -0.86, -0.4, -0.76, -0.77, -1.25, 0.64, -1.23], "report": "Means over 128 cells, each ± its standard error. Learned potentials melted, quenched and relaxed them, and r²SCAN relaxed their middles further.\nThreshold shift from the blank: −1.04 ± 0.08 V. Single cells scatter by 0.85 V, with quartiles of −1.55, −1.05 and −0.44 V.\nThat is a dipole of −0.38 ± 0.03 D for each added cation, counted positive where the hafnia's side is positive.\nFrom the stack with no layer, the shift would be −0.77 ± 0.07 V. The check against measurements didn't settle which zero is better.\nFormal ionic charges on the same atoms, with no electronic screening, would give −1.85 ± 0.28 V from the blank.\nIn 4 of the cells, HSE06 at fixed atoms moves the shift by −0.02 ± 0.00 V. That isn't included.\nNo measured shift was compared for Li.\nMeasured with Sr alone, in other stacks: the most negative of five caps of unknown dose (Kirsch et al., Applied Physics Letters, 2008), whose shifts were 0.25 to 0.6 V in size (Sivasubramani et al., VLSI Symposium 2007).\nLi: effective coordination number 3.0, with Li–O bonds of 1.95 Å. Of its oxygens, 63% also bind Si and 55% Hf. Its depths have a standard deviation of 2.6 Å.\nSr: effective coordination number 5.3, with Sr–O bonds of 2.54 Å. Of its oxygens, 60% also bind Si and 60% Hf. Its depths have a standard deviation of 1.7 Å.\nAgainst the stack with no layer, Si–O–Si bridges change by −2.2 ± 0.2 a cell, and oxygens on just one Si by +4.7 ± 0.4. Against the blank, whose HfO₂ itself opens about two bridges, they change by −0.2 ± 0.2 and +0.6 ± 0.4.\nThickness added to the stack with no layer: +1.34 ± 0.02 Å. The melt was held 1.33 Å taller, by an assumed 18.3 Å³ for each added cation with its oxygen, so this thickness mostly repeats an input.\nGap of the whole slab: 4.98 ± 0.04 eV, against 5.09 in the blank. It is r²SCAN's mean of 3.93 eV, plus the 1.05 eV that HSE06 adds in 4 of the cells.\nIn r²SCAN the highest filled state lies 94% on O, with 38% in the two unmelted outer layers. In r²SCAN the lowest empty state lies 52% on O, 35% on Hf, 10% on Si, with 66% in the two unmelted outer layers. A state's shares are as our DFT code divides it among the atoms, and another division would give other shares.\nEnergy to take in a cation from Li₂O (space group 225, relaxed in r²SCAN in VASP) and SrO (space group 225, relaxed in r²SCAN in VASP): −0.85 ± 0.03 eV. It includes what the fast quench leaves in the glass.\nr²SCAN's root mean square force on the melted atoms was 0.23 eV/Å before it relaxed them. The largest force left in a cell has a median of 0.10 eV/Å, and is at most 1.33.", "run_times": ["melt and quench of 2 cells with the learned potential PET-MAD, 64 runs (157 atoms): 3,216 to 5,076 s each on 4 vCPUs (AMD EPYC).", "r²SCAN relaxation in our DFT code, 128 runs (157 atoms): 80 to 782 s each on 16 vCPUs (AMD EPYC, Intel Xeon).", "HSE06 single point in our DFT code, 4 runs (157 atoms): 375 to 654 s each on 16 vCPUs (AMD EPYC)."]}